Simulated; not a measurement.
{"formula": "Ti2Ni3Ir3", "space_group": "Pmmm", "property": "magnetic ground state among collinear orders", "method": {"name": "r²SCAN", "program": "dft", "known_error": "On metals of V to Ni other than oxides and halides in our tests, it told rightly whether a magnet has a net moment or is an antiferromagnet in 82 of 96, made strong magnets' net moments 14% too large on average, and gave moments to 13 of 22 that have no magnetic order. Its competing phases and elements may have used any of our builds. Put on one zero, their energies agreed within 0.13 meV per atom in nine of ten, but about one magnetic run in fifty ended in another state."}, "notes": ["The moments are spins alone, and a site's is that within a sphere whose radius is about 0.4 of its atom's shortest bond.", "A label such as Ni1 counts that element's sites, in the structure's order.", "The values with spin–orbit coupling rest on a further run, with no atom moved and the spins started along c. All the others leave it out.", "Moments that are too large can reverse the polarisation's sign, as they do in iron.", "In our tests r²SCAN made most magnetic metals' net moments too large, a few by over half. A weak moment can be several times too large, and even a large one may not be real."], "caution": "Some of these results are doubtful; see the notes after them.", "structure": {"cell": {"a": 3.636, "b": 3.762, "c": 7.576}, "sites": [["Ti", "2q", 0, 0, 0.2477], ["Ni", "1b", 0.5, 0, 0], ["Ni", "1e", 0, 0.5, 0], ["Ni", "1g", 0, 0.5, 0.5], ["Ir", "1d", 0.5, 0, 0.5], ["Ir", "2t", 0.5, 0.5, 0.2409]], "relaxed_in": "r²SCAN", "starting_structure": "a calculated one from the Alexandria database"}, "values": {"magnetic_order": "ferromagnetic", "kind_of_order_is_decided_in_this_method": true, "net_moment_μB_per_formula_unit": 0.9, "magnetisation_T": 0.1, "site_moments_μB": {"Ti": -0.06, "Ni1": 0.34, "Ni2": 0.34, "Ni3": 0.2, "Ir1": 0.1, "Ir2": 0.09}, "spin_polarisation_at_fermi_level_percent": -16, "with_spin_orbit": {"sizes_of_spin_moments_μB": {"Ni": {"from": 0.18, "to": 0.33}}, "net_spin_moment_μB_per_formula_unit": 0.85}, "without_it_on_the_same_k_points": {"sizes_of_spin_moments_μB": {"Ni": {"from": 0.2, "to": 0.34}}, "net_spin_moment_μB_per_formula_unit": 0.9}, "list_of_orders": [{"order": "parallel spins", "energy_meV_per_magnetic_atom": 0}, {"order": "another order (0.3 μB on only 2/3 of the Ni)", "energy_meV_per_magnetic_atom": 3.6}, {"order": "spins opposed in half of the Ni1–Ni2 pairs at 2.62 Å (0.2 μB on only 1/3 of the Ni)", "energy_meV_per_magnetic_atom": 7.9}, {"order": "no moments", "energy_meV_per_magnetic_atom": 10.3}]}, "ground_state": {"method": "r²SCAN", "program": "dft", "energy_above_hull_meV_per_atom": 12}, "notes_on_the_results": {"notes": ["By their coarse meshes of k-points, the list's energies can be several meV off.", "The polarisation is averaged over about 0.1 eV, and is negative since it favours the minority spin.", "DFT often gives a metal weak moments that the real one lacks, so this one's may not be real.", "This is the lowest state found from 16 collinear starts. The list's distances and energies, per Ni, are from rougher runs with fewer k-points, on the structure relaxed from parallel spins. With the full k-points, and relaxed only where that promised a gain, the best other state lies 4.2 meV per Ni higher."]}}